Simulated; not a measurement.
{"material": "amorphous In₄₃Ga₃₇Al₁₃Zn₇ oxide", "nominal_atomic_percent": {"Al": 5.27, "Ga": 15.01, "In": 17.44, "O": 59.43, "Zn": 2.84}, "how_its_cells_were_made": "The learned potential PET-MAD-S 1.6 cooled 6 melts of about 101 atoms (starting temperature 3200 to 3700 K) at 70 to 210 K/ps, with its pressure corrected to DFT's, to 45% of their starting temperature, and then to 300 K in a few ps. VASP, in r²SCAN+rVV10 without spin, then relaxed each glass's atoms and volume at 0 K. Springs kept the hot anions from pairing. So fast a quench leaves more disorder than a real glass has, and the composition may really crystallise or unmix.", "cell": "Number 1 of 6. One cell's values scatter about the glass's.", "atoms_in_the_cell": {"Al": 5, "Ga": 15, "In": 18, "O": 60, "Zn": 3}, "structure": {"method": "A learned potential's quench, last relaxed in r²SCAN+rVV10 by our DFT code.", "cubic_cell_side_angstrom": 10.721, "positions_angstrom": {"Al": [[8.04, 1.03, 10.67], [8.43, 8.65, 3.01], [0.95, 0.39, 3.22], [3.79, 1.51, 7.16], [2.57, 10.03, 5.51]], "Ga": [[8.73, 5.62, 3.71], [2.58, 6.58, 8.09], [9.94, 2.98, 9.56], [4.04, 1.13, 9.99], [7.84, 1.23, 7.47], [2.35, 3.98, 9.31], [2.87, 6.78, 4.71], [7.33, 3.59, 5.36], [5.6, 2.87, 0.91], [5.51, 6.26, 6.31], [6.24, 10.62, 1.78], [0.12, 8.46, 1.16], [5.76, 7.63, 1.67], [8.11, 8.56, 10.52], [2.92, 8.97, 9.79]], "In": [[3.11, 4.0, 6.07], [8.49, 0.64, 4.27], [8.98, 2.75, 2.16], [0.63, 0.48, 10.28], [10.43, 5.15, 6.63], [2.3, 2.68, 1.42], [10.62, 7.5, 8.98], [5.39, 9.53, 7.79], [4.14, 1.54, 3.77], [2.51, 6.46, 1.2], [1.11, 4.19, 3.86], [5.17, 5.13, 3.34], [8.33, 8.49, 6.85], [7.25, 3.98, 8.58], [5.8, 9.02, 4.64], [5.23, 6.16, 9.82], [0.33, 8.15, 4.73], [0.46, 1.4, 6.49]], "O": [[4.76, 7.07, 4.57], [10.15, 7.48, 6.78], [7.23, 1.98, 1.21], [7.25, 10.18, 10.63], [6.89, 2.72, 6.92], [6.32, 7.93, 6.55], [8.12, 9.36, 4.87], [9.04, 4.13, 0.31], [1.84, 8.16, 8.53], [2.27, 8.54, 0.71], [0.24, 9.37, 2.78], [3.64, 6.0, 6.74], [0.04, 1.55, 8.56], [8.02, 10.33, 2.43], [0.92, 3.44, 10.34], [4.69, 3.23, 2.46], [8.97, 8.04, 1.35], [0.44, 6.74, 0.29], [9.98, 4.5, 2.86], [4.99, 1.04, 0.82], [1.74, 4.65, 1.82], [0.94, 6.0, 5.03], [1.53, 0.74, 1.44], [4.89, 0.85, 8.38], [2.82, 10.51, 3.74], [10.19, 1.45, 3.31], [2.35, 7.44, 3.04], [4.41, 9.95, 5.98], [3.19, 4.92, 4.23], [6.79, 7.94, 3.11], [4.28, 2.3, 5.67], [8.68, 4.92, 5.43], [1.16, 5.4, 8.2], [9.31, 4.22, 8.26], [0.7, 10.46, 5.06], [6.09, 5.6, 8.02], [2.22, 8.3, 5.64], [9.14, 1.21, 6.2], [0.95, 3.42, 5.91], [2.08, 2.28, 3.49], [6.79, 7.12, 0.18], [5.89, 4.76, 5.28], [2.38, 0.57, 6.78], [4.51, 8.22, 9.17], [2.64, 0.04, 9.65], [6.18, 4.25, 10.48], [7.34, 10.21, 7.61], [10.45, 9.33, 10.25], [7.25, 5.21, 2.67], [3.59, 2.9, 10.49], [9.68, 1.55, 0.31], [7.91, 1.96, 9.18], [3.18, 5.7, 9.74], [7.66, 2.55, 3.93], [5.73, 0.21, 3.59], [4.62, 6.18, 1.47], [8.56, 7.8, 8.92], [3.13, 3.05, 7.92], [9.37, 7.32, 3.81], [4.92, 9.22, 1.53]], "Zn": [[10.69, 4.96, 0.89], [7.64, 5.36, 0.78], [3.12, 9.18, 2.38]]}}, "density": {"method": "The volume that VASP's r²SCAN+rVV10 gave after the learned potential's quench.", "known_error": "It was 4% from the measured density (root mean square) in 45 oxide glasses and dense films.", "g_per_cm3": 5.93}, "thermal_conductivity": {"method": "Calculated by the harmonic theory of Allen and Feldman, in r²SCAN+rVV10 without spin, by our plane-wave PAW DFT code. That relaxed the cell's atoms again at its volume, to 0.003 eV/Å, and found its force constants by perturbation theory, at 500 eV and Γ. They were interpolated to 4×4×4 wavevectors, with the long-ranged forces of the Born charges. A mode's diffusivity sums its couplings to the others by the heat flux, and we gave that sum's delta function a Gaussian's standard deviation of 1.1 meV, which is four spacings of the lower half of the modes. The modes have Bose–Einstein statistics, and the structure is frozen at every temperature. Anharmonicity, the long free paths of sound waves, any electrons' heat and a film's interfaces are left out.", "known_error": "It usually reads low, and it failed its check on films. For about 55 bulk oxide glasses at room temperature, it gave a median 0.8 of the measured value, and 0.65 to 1.1 for eight in ten. About a quarter of those were measured as diffusivities, which we multiplied by our own heat capacities. For 19 oxide and nitride films the median was 0.8 too, but that range was 0.5 to 1.6, and it predicted the changes between one laboratory's films no better than assuming none. In–Zn and In–Ga–Zn oxides read 0.45 to 0.75, and no oxide of Hf or Zr could be checked. Other temperatures are nearly unchecked, and the cold values can be much lower still, as Si₃N₄'s was at 100 K.", "at_300_k_w_per_m_k": 0.802, "along_x_y_and_z_at_300_k_w_per_m_k": [0.786, 0.783, 0.838], "by_temperature_w_per_m_k": {"100 K": 0.437, "150 K": 0.583, "200 K": 0.683, "250 K": 0.753, "300 K": 0.802, "400 K": 0.863, "500 K": 0.896, "600 K": 0.915}}, "dielectric_response": {"method": "Perturbation theory in r²SCAN+rVV10 by our DFT code, on a shifted 2×2×2 mesh, with the ions' part from the harmonic modes at Γ. One soft mode can dominate that part in a cell.", "known_error": "These weren't themselves checked against measurements. In 356 oxide cells both constants were a median 2% above those of a method in VASP, whose static constant erred by about 25% against measured oxides. That one was 1.6 to 1.8 times too high for five of nine films with much La or Zr, and only 0.4 to 0.6 of the four highest measured constants, those of Nb₂O₅, SrTa₂O₆, LaLuO₃ and a bismuth borate.", "electronic_dielectric_constant": 3.98, "static_dielectric_constant": 16.5, "mean_born_charges_e": {"Al": 2.89, "Ga": 2.95, "In": 3.25, "O": -2.06, "Zn": 2.09}}, "notes_on_the_results": {"remarks": ["1 of the 6 melts showed Bragg peaks at first, and ended amorphous only when cooled again, faster."]}, "run_times": ["r²SCAN+rVV10 relaxation, perturbation theory with a field and Allen–Feldman sums in our DFT code (101 atoms): 616 s on 16 vCPUs (AMD EPYC)."]}